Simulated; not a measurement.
{"material": "amorphous Si₂Tb₂O₇ on GaN", "family": "amorphous insulators on GaN and silicon carbide", "design": {"channel": "GaN", "host": "Si", "guest": "Tb", "share": 0.5, "nitrogen": 0}, "what": "one periodic stack of amorphous Si₂Tb₂O₇ and GaN(0001), with two interfaces", "formula": "Ga120Tb20H18N120O79Si20", "method": "Quenched from the melt with the learned potential PET-MAD, and partly relaxed in r²SCAN (our DFT code) with the channel's inner planes held. The barriers use this stack's line-up, HSE06 edges for the channel, and dielectric-dependent PBE0 edges for the vibrating glass. The channel is two mirrored halves, whose backs are capped with hydrogen and face each other across a gap.", "check_against_measurements": {"summary": "Barriers for holes were compared with 18 photoemission values from three groups, mostly of simple oxides on GaN. A change of insulator within one group's values was 0.63 eV off, against 1.03 eV for predicting no change, but among the metal oxides alone it was hardly better than predicting no change. Barriers for electrons failed the same check (1.6 eV off, no better than no change), and oxynitrides, the interface's own dipole and the other properties are unchecked.", "properties": {"barrier for holes": {"bar": "missed, with an error in a change of 0.63 eV, where 0.5 was allowed and predicting no change gives 1.03", "least_change_taken_as_resolved": "0.65 eV"}}, "failed": {"barrier for electrons": "an error in a change of 1.63 eV, against a bar of 0.50 and 1.60 for predicting no change"}}, "known_limit": "Against 12 measured cases on GaN and SiC, ten of this method's conduction edges were within about 0.8 eV, as often high as low. MgO's was about 3 eV too low, and that of an oxide of Al and Ti 1.5 eV too high. So a change in the barrier for electrons between insulators was no better than predicting none. Where our DFT code holds a lanthanide's 4f shell in the core, it uses pslibrary's PAW files with an added f projector. That projector was set by agreement with VASP, so a repeat in VASP isn't wholly independent.", "caveats": ["The learned potential treated Tb as Y. DFT has Tb with its 4f shell in the core, so the edges leave out any 4f levels.", "By our own rule, a cell is partly crystallised if its cations' strongest Bragg peak is over half a perfect crystal's. Glassy ones have 0.15 to 0.4 of it, and some lie between.", "The hybrid's gaps of these glasses can miss those of real films by about 2 eV either way. Silica's is 9.9 eV against a measured 8.9 (Afanas'ev and Stesmans, 2000), and MgO's barriers on GaN are 2.3 eV for holes and 0.1 for electrons, against a measured 1.2 and 2.8 (Supardan and colleagues, 2019)."], "against_photoemission": "This very pair wasn't compared. In the check's SiO₂ on GaN, the barrier for holes is within 0.1 eV of the median of 2 series of measurements (whose values span 1.2 eV). This design may miss by another amount.", "quench_ps": 13.8, "partly_crystallised": false, "strongest_bragg_peak_of_the_cations": 0.191, "barriers_ev": {"electrons": 3.316, "holes": 0.771}, "r2scan_gap_at_one_k_point_ev": 1.41, "largest_force_left_ev_angstrom": 0.091, "structure_from_learned_potential": {"lattice_angstrom": [[9.567, 5.524, 0.0], [-9.567, 5.524, 0.0], [0.0, 0.0, 46.016]], "sites_fractional": [["Ga", 0.0069, 0.5024, 0.6112], ["Ga", 0.1706, 0.831, 0.61], ["Ga", 0.0012, 0.9979, 0.605], ["Ga", 0.168, 0.3319, 0.6074], ["Ga", 0.3359, 0.6683, 0.6111], ["Ga", 0.3317, 0.1619, 0.6101], ["Ga", 0.5016, 0.5015, 0.6094], ["Ga", 0.6703, 0.8337, 0.6077], ["Ga", 0.5009, 0.9994, 0.6117], ["Ga", 0.6658, 0.3318, 0.6113], ["Ga", 0.8349, 0.6646, 0.6089], ["Ga", 0.8365, 0.1674, 0.6094], ["N", 0.1704, 0.665, 0.5952], ["N", 0.3341, 0.9989, 0.5959], ["N", 0.169, 0.1652, 0.5941], ["N", 0.3357, 0.5018, 0.5965], ["N", 0.5016, 0.8329, 0.5965], ["N", 0.4985, 0.3314, 0.5968], ["N", 0.668, 0.6659, 0.5949], ["N", 0.8356, 0.0018, 0.594], ["N", 0.6696, 0.1683, 0.597], ["N", 0.8363, 0.4957, 0.5967], ["N", 0.0022, 0.8303, 0.5959], ["N", 0.0015, 0.3345, 0.596], ["Ga", 0.1671, 0.6661, 0.5534], ["Ga", 0.3334, 0.9998, 0.5537], ["Ga", 0.1679, 0.1669, 0.5523], ["Ga", 0.3343, 0.5013, 0.5534], ["Ga", 0.4995, 0.8334, 0.5538], ["Ga", 0.4998, 0.3328, 0.5538], ["Ga", 0.6669, 0.6665, 0.5529], ["Ga", 0.8331, 0.0006, 0.5522], ["Ga", 0.6667, 0.167, 0.554], ["Ga", 0.8339, 0.4986, 0.5539], ["Ga", 0.0006, 0.8319, 0.553], ["Ga", 0.9996, 0.3339, 0.5534], ["N", 0.0, 0.5, 0.5394], ["N", 0.1667, 0.8333, 0.5394], ["N", 0.0, 0.0, 0.5394], ["N", 0.1667, 0.3333, 0.5394], ["N", 0.3333, 0.6667, 0.5394], ["N", 0.3333, 0.1667, 0.5394], ["N", 0.5, 0.5, 0.5394], ["N", 0.6667, 0.8333, 0.5394], ["N", 0.5, 0.0, 0.5394], ["N", 0.6667, 0.3333, 0.5394], ["N", 0.8333, 0.6667, 0.5394], ["N", 0.8333, 0.1667, 0.5394], ["Ga", 0.0, 0.5, 0.4969], ["Ga", 0.1667, 0.8333, 0.4969], ["Ga", 0.0, 0.0, 0.4969], ["Ga", 0.1667, 0.3333, 0.4969], ["Ga", 0.3333, 0.6667, 0.4969], ["Ga", 0.3333, 0.1667, 0.4969], ["Ga", 0.5, 0.5, 0.4969], ["Ga", 0.6667, 0.8333, 0.4969], ["Ga", 0.5, 0.0, 0.4969], ["Ga", 0.6667, 0.3333, 0.4969], ["Ga", 0.8333, 0.6667, 0.4969], ["Ga", 0.8333, 0.1667, 0.4969], ["N", 0.1667, 0.6667, 0.4829], ["N", 0.3333, 1.0, 0.4829], ["N", 0.1667, 0.1667, 0.4829], ["N", 0.3333, 0.5, 0.4829], ["N", 0.5, 0.8333, 0.4829], ["N", 0.5, 0.3333, 0.4829], ["N", 0.6667, 0.6667, 0.4829], ["N", 0.8333, 1.0, 0.4829], ["N", 0.6667, 0.1667, 0.4829], ["N", 0.8333, 0.5, 0.4829], ["N", 0.0, 0.8333, 0.4829], ["N", 1.0, 0.3333, 0.4829], ["Ga", 0.1667, 0.6667, 0.4404], ["Ga", 0.3333, 1.0, 0.4404], ["Ga", 0.1667, 0.1667, 0.4404], ["Ga", 0.3333, 0.5, 0.4404], ["Ga", 0.5, 0.8333, 0.4404], ["Ga", 0.5, 0.3333, 0.4404], ["Ga", 0.6667, 0.6667, 0.4404], ["Ga", 0.8333, 1.0, 0.4404], ["Ga", 0.6667, 0.1667, 0.4404], ["Ga", 0.8333, 0.5, 0.4404], ["Ga", 0.0, 0.8333, 0.4404], ["Ga", 1.0, 0.3333, 0.4404], ["N", 0.0, 0.5, 0.4265], ["N", 0.1667, 0.8333, 0.4265], ["N", 0.0, 0.0, 0.4265], ["N", 0.1667, 0.3333, 0.4265], ["N", 0.3333, 0.6667, 0.4265], ["N", 0.3333, 0.1667, 0.4265], ["N", 0.5, 0.5, 0.4265], ["N", 0.6667, 0.8333, 0.4265], ["N", 0.5, 0.0, 0.4265], ["N", 0.6667, 0.3333, 0.4265], ["N", 0.8333, 0.6667, 0.4265], ["N", 0.8333, 0.1667, 0.4265], ["Ga", 0.0, 0.5, 0.384], ["Ga", 0.1667, 0.8333, 0.384], ["Ga", 0.0, 0.0, 0.384], ["Ga", 0.1667, 0.3333, 0.384], ["Ga", 0.3333, 0.6667, 0.384], ["Ga", 0.3333, 0.1667, 0.384], ["Ga", 0.5, 0.5, 0.384], ["Ga", 0.6667, 0.8333, 0.384], ["Ga", 0.5, 0.0, 0.384], ["Ga", 0.6667, 0.3333, 0.384], ["Ga", 0.8333, 0.6667, 0.384], ["Ga", 0.8333, 0.1667, 0.384], ["N", 0.1667, 0.6667, 0.3701], ["N", 0.3333, 1.0, 0.3701], ["N", 0.1667, 0.1667, 0.3701], ["N", 0.3333, 0.5, 0.3701], ["N", 0.5, 0.8333, 0.3701], ["N", 0.5, 0.3333, 0.3701], ["N", 0.6667, 0.6667, 0.3701], ["N", 0.8333, 1.0, 0.3701], ["N", 0.6667, 0.1667, 0.3701], ["N", 0.8333, 0.5, 0.3701], ["N", 0.0, 0.8333, 0.3701], ["N", 1.0, 0.3333, 0.3701], ["H", 0.3333, 1.0, 0.3479], ["H", 0.1667, 0.1667, 0.3479], ["H", 0.3333, 0.5, 0.3479], ["H", 0.5, 0.8333, 0.3479], ["H", 0.6667, 0.6667, 0.3479], ["H", 0.6667, 0.1667, 0.3479], ["H", 0.8333, 0.5, 0.3479], ["H", 0.0, 0.8333, 0.3479], ["H", 1.0, 0.3333, 0.3479], ["Ga", 0.9958, 0.4957, 0.9967], ["Ga", 0.164, 0.8316, 0.9958], ["Ga", 0.999, 0.9955, 0.0028], ["Ga", 0.1646, 0.3307, 0.0061], ["Ga", 0.3273, 0.6626, 0.0018], ["Ga", 0.3343, 0.1626, 0.0014], ["Ga", 0.4937, 0.4969, 0.0013], ["Ga", 0.6638, 0.8294, 0.9975], ["Ga", 0.4999, 0.9947, 0.0023], ["Ga", 0.6676, 0.3301, 0.0013], ["Ga", 0.8321, 0.6624, 0.9984], ["Ga", 0.8382, 0.1646, 0.0008], ["N", 0.1609, 0.6657, 0.0126], ["N", 0.3305, 0.9942, 0.0138], ["N", 0.1695, 0.1641, 0.0156], ["N", 0.3315, 0.4987, 0.0159], ["N", 0.4973, 0.8273, 0.0138], ["N", 0.4992, 0.3321, 0.0136], ["N", 0.663, 0.6629, 0.0131], ["N", 0.8298, 0.9939, 0.014], ["N", 0.6696, 0.163, 0.0143], ["N", 0.8319, 0.4964, 0.0135], ["N", 0.9996, 0.8289, 0.0132], ["N", 0.9985, 0.3341, 0.0151], ["Ga", 0.1648, 0.6668, 0.0554], ["Ga", 0.3318, 0.9979, 0.0563], ["Ga", 0.1674, 0.1657, 0.0577], ["Ga", 0.3342, 0.5009, 0.0579], ["Ga", 0.5004, 0.8323, 0.0564], ["Ga", 0.5002, 0.3335, 0.0566], ["Ga", 0.6671, 0.667, 0.0557], ["Ga", 0.8321, 0.9987, 0.0564], ["Ga", 0.6676, 0.1664, 0.0567], ["Ga", 0.834, 0.5002, 0.0559], ["Ga", 0.0004, 0.8317, 0.0559], ["Ga", 0.9986, 0.3344, 0.0571], ["N", 0.0, 0.5, 0.0703], ["N", 0.1667, 0.8333, 0.0703], ["N", 0.0, 0.0, 0.0703], ["N", 0.1667, 0.3333, 0.0703], ["N", 0.3333, 0.6667, 0.0703], ["N", 0.3333, 0.1667, 0.0703], ["N", 0.5, 0.5, 0.0703], ["N", 0.6667, 0.8333, 0.0703], ["N", 0.5, 0.0, 0.0703], ["N", 0.6667, 0.3333, 0.0703], ["N", 0.8333, 0.6667, 0.0703], ["N", 0.8333, 0.1667, 0.0703], ["Ga", 0.0, 0.5, 0.1129], ["Ga", 0.1667, 0.8333, 0.1129], ["Ga", 0.0, 0.0, 0.1129], ["Ga", 0.1667, 0.3333, 0.1129], ["Ga", 0.3333, 0.6667, 0.1129], ["Ga", 0.3333, 0.1667, 0.1129], ["Ga", 0.5, 0.5, 0.1129], ["Ga", 0.6667, 0.8333, 0.1129], ["Ga", 0.5, 0.0, 0.1129], ["Ga", 0.6667, 0.3333, 0.1129], ["Ga", 0.8333, 0.6667, 0.1129], ["Ga", 0.8333, 0.1667, 0.1129], ["N", 0.1667, 0.6667, 0.1268], ["N", 0.3333, 1.0, 0.1268], ["N", 0.1667, 0.1667, 0.1268], ["N", 0.3333, 0.5, 0.1268], ["N", 0.5, 0.8333, 0.1268], ["N", 0.5, 0.3333, 0.1268], ["N", 0.6667, 0.6667, 0.1268], ["N", 0.8333, 1.0, 0.1268], ["N", 0.6667, 0.1667, 0.1268], ["N", 0.8333, 0.5, 0.1268], ["N", 0.0, 0.8333, 0.1268], ["N", 1.0, 0.3333, 0.1268], ["Ga", 0.1667, 0.6667, 0.1693], ["Ga", 0.3333, 1.0, 0.1693], ["Ga", 0.1667, 0.1667, 0.1693], ["Ga", 0.3333, 0.5, 0.1693], ["Ga", 0.5, 0.8333, 0.1693], ["Ga", 0.5, 0.3333, 0.1693], ["Ga", 0.6667, 0.6667, 0.1693], ["Ga", 0.8333, 1.0, 0.1693], ["Ga", 0.6667, 0.1667, 0.1693], ["Ga", 0.8333, 0.5, 0.1693], ["Ga", 0.0, 0.8333, 0.1693], ["Ga", 1.0, 0.3333, 0.1693], ["N", 0.0, 0.5, 0.1832], ["N", 0.1667, 0.8333, 0.1832], ["N", 0.0, 0.0, 0.1832], ["N", 0.1667, 0.3333, 0.1832], ["N", 0.3333, 0.6667, 0.1832], ["N", 0.3333, 0.1667, 0.1832], ["N", 0.5, 0.5, 0.1832], ["N", 0.6667, 0.8333, 0.1832], ["N", 0.5, 0.0, 0.1832], ["N", 0.6667, 0.3333, 0.1832], ["N", 0.8333, 0.6667, 0.1832], ["N", 0.8333, 0.1667, 0.1832], ["Ga", 0.0, 0.5, 0.2258], ["Ga", 0.1667, 0.8333, 0.2258], ["Ga", 0.0, 0.0, 0.2258], ["Ga", 0.1667, 0.3333, 0.2258], ["Ga", 0.3333, 0.6667, 0.2258], ["Ga", 0.3333, 0.1667, 0.2258], ["Ga", 0.5, 0.5, 0.2258], ["Ga", 0.6667, 0.8333, 0.2258], ["Ga", 0.5, 0.0, 0.2258], ["Ga", 0.6667, 0.3333, 0.2258], ["Ga", 0.8333, 0.6667, 0.2258], ["Ga", 0.8333, 0.1667, 0.2258], ["N", 0.1667, 0.6667, 0.2397], ["N", 0.3333, 1.0, 0.2397], ["N", 0.1667, 0.1667, 0.2397], ["N", 0.3333, 0.5, 0.2397], ["N", 0.5, 0.8333, 0.2397], ["N", 0.5, 0.3333, 0.2397], ["N", 0.6667, 0.6667, 0.2397], ["N", 0.8333, 1.0, 0.2397], ["N", 0.6667, 0.1667, 0.2397], ["N", 0.8333, 0.5, 0.2397], ["N", 0.0, 0.8333, 0.2397], ["N", 1.0, 0.3333, 0.2397], ["H", 0.3333, 1.0, 0.2618], ["H", 0.1667, 0.1667, 0.2618], ["H", 0.3333, 0.5, 0.2618], ["H", 0.5, 0.8333, 0.2618], ["H", 0.6667, 0.6667, 0.2618], ["H", 0.6667, 0.1667, 0.2618], ["H", 0.8333, 0.5, 0.2618], ["H", 0.0, 0.8333, 0.2618], ["H", 1.0, 0.3333, 0.2618], ["O", 0.7757, 0.9957, 0.7462], ["O", 0.4204, 0.691, 0.8606], ["O", 0.0375, 0.8996, 0.7296], ["Tb", 0.5051, 0.1293, 0.6855], ["Si", 0.0154, 0.5038, 0.8697], ["Tb", 0.4465, 0.0784, 0.8629], ["O", 0.5842, 0.1084, 0.7678], ["O", 0.5797, 0.1338, 0.8236], ["Tb", 0.4153, 0.1662, 0.7551], ["O", 0.6409, 0.3519, 0.6522], ["O", 0.5922, 0.9938, 0.8735], ["O", 0.4842, 0.5097, 0.8737], ["Si", 0.3046, 0.4283, 0.7368], ["Si", 0.26, 0.589, 0.7839], ["O", 0.2279, 0.9966, 0.781], ["O", 0.839, 0.1133, 0.846], ["O", 0.0533, 0.5155, 0.6513], ["Tb", 0.1875, 0.3057, 0.8812], ["O", 0.9536, 0.5139, 0.9011], ["O", 0.363, 0.1493, 0.9602], ["O", 0.3563, 0.257, 0.8974], ["O", 0.619, 0.7567, 0.9013], ["O", 0.6649, 0.5316, 0.6954], ["O", 0.2766, 0.2708, 0.741], ["Si", 0.7519, 0.1285, 0.8728], ["O", 0.5725, 0.8212, 0.714], ["O", 0.8897, 0.174, 0.9617], ["Si", 0.0264, 0.174, 0.9503], ["Si", 0.8449, 0.0005, 0.6589], ["Si", 0.708, 0.9769, 0.7141], ["O", 0.81, 0.6323, 0.6477], ["O", 0.8514, 0.4554, 0.7208], ["O", 0.815, 0.2474, 0.7954], ["Tb", 0.7785, 0.34, 0.9202], ["O", 0.1686, 0.3263, 0.9642], ["O", 0.6458, 0.8189, 0.958], ["Si", 0.1124, 0.9747, 0.8573], ["Tb", 0.4506, 0.4587, 0.8194], ["Si", 0.1561, 0.1586, 0.6603], ["O", 0.7176, 0.5647, 0.7494], ["O", 0.6411, 0.2877, 0.9613], ["O", 0.0367, 0.0412, 0.9639], ["Tb", 0.0377, 0.2951, 0.8187], ["Tb", 0.1104, 0.7246, 0.8138], ["Si", 0.1815, 0.6725, 0.664], ["O", 0.2639, 0.4556, 0.7035], ["O", 0.6694, 0.7313, 0.8451], ["O", 0.7657, 0.7633, 0.7864], ["O", 0.8164, 0.6545, 0.9596], ["O", 0.4456, 0.4914, 0.9598], ["O", 0.2877, 0.1426, 0.6504], ["O", 0.1642, 0.8395, 0.955], ["O", 0.7122, 0.8608, 0.6468], ["Tb", 0.1719, 0.8207, 0.7336], ["Tb", 0.4656, 0.6271, 0.689], ["O", 0.5078, 0.0096, 0.9618], ["O", 0.1666, 0.3015, 0.6468], ["Tb", 0.5903, 0.9319, 0.9216], ["O", 0.673, 0.5017, 0.804], ["O", 0.3664, 0.2575, 0.7959], ["O", 0.2111, 0.456, 0.7614], ["O", 0.6358, 0.4467, 0.9087], ["Tb", 0.8426, 0.9206, 0.8268], ["Tb", 0.1451, 0.6527, 0.9297], ["O", 0.589, 0.3029, 0.725], ["Si", 0.7827, 0.6253, 0.7815], ["Tb", 0.6512, 0.6352, 0.9359], ["Tb", 0.5969, 0.7806, 0.7652], ["Si", 0.7132, 0.4679, 0.7227], ["O", 0.3185, 0.8578, 0.8466], ["O", 0.5364, 0.3257, 0.8546], ["O", 0.3531, 0.017, 0.7195], ["O", 0.501, 0.0175, 0.6498], ["O", 0.5222, 0.1376, 0.9148], ["Tb", 0.0537, 0.3482, 0.6857], ["Tb", 0.0303, 0.0809, 0.7361], ["O", 0.035, 0.0626, 0.8626], ["O", 0.3263, 0.6672, 0.6525], ["O", 0.291, 0.6136, 0.9623], ["O", 0.9722, 0.2586, 0.7262], ["Si", 0.6564, 0.095, 0.7978], ["O", 0.4636, 0.5636, 0.737], ["O", 0.3662, 0.8154, 0.9052], ["O", 0.1429, 0.5283, 0.8097], ["O", 0.17, 0.6377, 0.876], ["O", 0.2515, 0.0739, 0.8364], ["O", 0.983, 0.4873, 0.9573], ["O", 0.0007, 0.0178, 0.6471], ["O", 0.2506, 0.7241, 0.7723], ["Si", 0.5029, 0.1462, 0.949], ["O", 0.2586, 0.4757, 0.9158], ["O", 0.0705, 0.1099, 0.7987], ["O", 0.939, 0.6523, 0.7843], ["O", 0.53, 0.5227, 0.6503], ["O", 0.7434, 0.2739, 0.8712], ["Si", 0.2209, 0.1107, 0.8027], ["O", 0.8352, 0.9852, 0.6937], ["Tb", 0.7312, 0.3666, 0.8287], ["Si", 0.508, 0.3792, 0.8856], ["Si", 0.557, 0.6841, 0.8703], ["O", 0.0112, 0.8414, 0.8372], ["O", 0.1143, 0.1675, 0.6925], ["Si", 0.6677, 0.5089, 0.6607], ["O", 0.9433, 0.5343, 0.8424], ["O", 0.0338, 0.3694, 0.8651], ["O", 0.0767, 0.1649, 0.9185], ["O", 0.1692, 0.797, 0.6486], ["O", 0.6659, 0.9536, 0.8004], ["O", 0.1823, 0.9507, 0.8864], ["O", 0.4176, 0.6245, 0.7944], ["Si", 0.3312, 0.7616, 0.8714], ["Si", 0.2964, 0.4787, 0.9489], ["O", 0.8606, 0.1505, 0.6496], ["Tb", 0.185, 0.0327, 0.9286], ["Tb", 0.791, 0.2541, 0.7427], ["O", 0.6749, 0.1002, 0.7061], ["O", 0.2419, 0.3498, 0.8357], ["O", 0.7902, 0.1344, 0.9077], ["O", 0.18, 0.6778, 0.6985]]}, "structure_after_r2scan": {"lattice_angstrom": [[9.567, 5.524, 0.0], [-9.567, 5.524, 0.0], [0.0, 0.0, 46.016]], "sites_fractional": [["Ga", 0.0072, 0.5048, 0.611], ["Ga", 0.1707, 0.8335, 0.6098], ["Ga", 0.0014, 0.0002, 0.6055], ["Ga", 0.1683, 0.3337, 0.6074], ["Ga", 0.3357, 0.6706, 0.611], ["Ga", 0.3316, 0.164, 0.6103], ["Ga", 0.5014, 0.5039, 0.6091], ["Ga", 0.6708, 0.8357, 0.608], ["Ga", 0.5013, 0.0018, 0.6119], ["Ga", 0.6659, 0.3348, 0.6114], ["Ga", 0.8351, 0.6667, 0.6088], ["Ga", 0.8367, 0.1698, 0.6092], ["N", 0.1706, 0.6674, 0.595], ["N", 0.3346, 0.0013, 0.5959], ["N", 0.1689, 0.1667, 0.5941], ["N", 0.3355, 0.5038, 0.5963], ["N", 0.5023, 0.8352, 0.5966], ["N", 0.4984, 0.3334, 0.5967], ["N", 0.6685, 0.6683, 0.5947], ["N", 0.836, 0.0036, 0.594], ["N", 0.6698, 0.1711, 0.597], ["N", 0.8365, 0.4979, 0.5966], ["N", 0.0022, 0.8328, 0.5958], ["N", 0.0022, 0.3367, 0.5959], ["Ga", 0.1672, 0.6664, 0.5533], ["Ga", 0.3336, 0.0002, 0.5538], ["Ga", 0.1679, 0.167, 0.5524], ["Ga", 0.3342, 0.5016, 0.5535], ["Ga", 0.4996, 0.8337, 0.554], ["Ga", 0.4997, 0.3329, 0.5539], ["Ga", 0.667, 0.667, 0.5529], ["Ga", 0.8332, 0.0007, 0.5523], ["Ga", 0.6667, 0.1673, 0.5542], ["Ga", 0.8339, 0.4988, 0.554], ["Ga", 0.0006, 0.8324, 0.5531], ["Ga", 0.9998, 0.3342, 0.5534], ["N", 0.0, 0.5, 0.5394], ["N", 0.1667, 0.8333, 0.5394], ["N", 0.0, 0.0, 0.5394], ["N", 0.1667, 0.3333, 0.5394], ["N", 0.3333, 0.6667, 0.5394], ["N", 0.3333, 0.1667, 0.5394], ["N", 0.5, 0.5, 0.5394], ["N", 0.6667, 0.8333, 0.5394], ["N", 0.5, 0.0, 0.5394], ["N", 0.6667, 0.3333, 0.5394], ["N", 0.8333, 0.6667, 0.5394], ["N", 0.8333, 0.1667, 0.5394], ["Ga", 0.0, 0.5, 0.4969], ["Ga", 0.1667, 0.8333, 0.4969], ["Ga", 0.0, 0.0, 0.4969], ["Ga", 0.1667, 0.3333, 0.4969], ["Ga", 0.3333, 0.6667, 0.4969], ["Ga", 0.3333, 0.1667, 0.4969], ["Ga", 0.5, 0.5, 0.4969], ["Ga", 0.6667, 0.8333, 0.4969], ["Ga", 0.5, 0.0, 0.4969], ["Ga", 0.6667, 0.3333, 0.4969], ["Ga", 0.8333, 0.6667, 0.4969], ["Ga", 0.8333, 0.1667, 0.4969], ["N", 0.1667, 0.6667, 0.4829], ["N", 0.3333, 1.0, 0.4829], ["N", 0.1667, 0.1667, 0.4829], ["N", 0.3333, 0.5, 0.4829], ["N", 0.5, 0.8333, 0.4829], ["N", 0.5, 0.3333, 0.4829], ["N", 0.6667, 0.6667, 0.4829], ["N", 0.8333, 1.0, 0.4829], ["N", 0.6667, 0.1667, 0.4829], ["N", 0.8333, 0.5, 0.4829], ["N", 0.0, 0.8333, 0.4829], ["N", 1.0, 0.3333, 0.4829], ["Ga", 0.1667, 0.6667, 0.4404], ["Ga", 0.3333, 1.0, 0.4404], ["Ga", 0.1667, 0.1667, 0.4404], ["Ga", 0.3333, 0.5, 0.4404], ["Ga", 0.5, 0.8333, 0.4404], ["Ga", 0.5, 0.3333, 0.4404], ["Ga", 0.6667, 0.6667, 0.4404], ["Ga", 0.8333, 1.0, 0.4404], ["Ga", 0.6667, 0.1667, 0.4404], ["Ga", 0.8333, 0.5, 0.4404], ["Ga", 0.0, 0.8333, 0.4404], ["Ga", 1.0, 0.3333, 0.4404], ["N", 0.0, 0.5, 0.4265], ["N", 0.1667, 0.8333, 0.4265], ["N", 0.0, 0.0, 0.4265], ["N", 0.1667, 0.3333, 0.4265], ["N", 0.3333, 0.6667, 0.4265], ["N", 0.3333, 0.1667, 0.4265], ["N", 0.5, 0.5, 0.4265], ["N", 0.6667, 0.8333, 0.4265], ["N", 0.5, 0.0, 0.4265], ["N", 0.6667, 0.3333, 0.4265], ["N", 0.8333, 0.6667, 0.4265], ["N", 0.8333, 0.1667, 0.4265], ["Ga", 0.0, 0.5, 0.384], ["Ga", 0.1667, 0.8333, 0.384], ["Ga", 0.0, 0.0, 0.384], ["Ga", 0.1667, 0.3333, 0.384], ["Ga", 0.3333, 0.6667, 0.384], ["Ga", 0.3333, 0.1667, 0.384], ["Ga", 0.5, 0.5, 0.384], ["Ga", 0.6667, 0.8333, 0.384], ["Ga", 0.5, 0.0, 0.384], ["Ga", 0.6667, 0.3333, 0.384], ["Ga", 0.8333, 0.6667, 0.384], ["Ga", 0.8333, 0.1667, 0.384], ["N", 0.1667, 0.6667, 0.3701], ["N", 0.3333, 1.0, 0.3701], ["N", 0.1667, 0.1667, 0.3701], ["N", 0.3333, 0.5, 0.3701], ["N", 0.5, 0.8333, 0.3701], ["N", 0.5, 0.3333, 0.3701], ["N", 0.6667, 0.6667, 0.3701], ["N", 0.8333, 1.0, 0.3701], ["N", 0.6667, 0.1667, 0.3701], ["N", 0.8333, 0.5, 0.3701], ["N", 0.0, 0.8333, 0.3701], ["N", 1.0, 0.3333, 0.3701], ["H", 0.3333, 1.0, 0.3479], ["H", 0.1667, 0.1667, 0.3479], ["H", 0.3333, 0.5, 0.3479], ["H", 0.5, 0.8333, 0.3479], ["H", 0.6667, 0.6667, 0.3479], ["H", 0.6667, 0.1667, 0.3479], ["H", 0.8333, 0.5, 0.3479], ["H", 0.0, 0.8333, 0.3479], ["H", 1.0, 0.3333, 0.3479], ["Ga", 0.9957, 0.4979, 0.9964], ["Ga", 0.164, 0.834, 0.9957], ["Ga", 0.9986, 0.9973, 0.0026], ["Ga", 0.1641, 0.3322, 0.0059], ["Ga", 0.3271, 0.6648, 0.0019], ["Ga", 0.3344, 0.1649, 0.0014], ["Ga", 0.4931, 0.4989, 0.0009], ["Ga", 0.6629, 0.8318, 0.9973], ["Ga", 0.4998, 0.9976, 0.002], ["Ga", 0.6679, 0.3331, 0.0012], ["Ga", 0.8313, 0.6649, 0.998], ["Ga", 0.8373, 0.1662, 0.0006], ["N", 0.1606, 0.6674, 0.0127], ["N", 0.3307, 0.9967, 0.0139], ["N", 0.1695, 0.166, 0.0156], ["N", 0.331, 0.5001, 0.0159], ["N", 0.4968, 0.8301, 0.0138], ["N", 0.4994, 0.3347, 0.0137], ["N", 0.662, 0.6648, 0.013], ["N", 0.8296, 0.9957, 0.0141], ["N", 0.6696, 0.1657, 0.0143], ["N", 0.8323, 0.4993, 0.0134], ["N", 0.9992, 0.8308, 0.0132], ["N", 0.9983, 0.3356, 0.0149], ["Ga", 0.1645, 0.667, 0.0553], ["Ga", 0.3318, 0.9981, 0.0562], ["Ga", 0.1674, 0.1659, 0.0576], ["Ga", 0.3341, 0.501, 0.0577], ["Ga", 0.5003, 0.8328, 0.0563], ["Ga", 0.5002, 0.3339, 0.0565], ["Ga", 0.6669, 0.6672, 0.0555], ["Ga", 0.832, 0.9989, 0.0563], ["Ga", 0.6676, 0.1667, 0.0566], ["Ga", 0.8341, 0.5006, 0.0557], ["Ga", 0.0003, 0.8319, 0.0557], ["Ga", 0.9985, 0.3346, 0.0569], ["N", 0.0, 0.5, 0.0703], ["N", 0.1667, 0.8333, 0.0703], ["N", 0.0, 0.0, 0.0703], ["N", 0.1667, 0.3333, 0.0703], ["N", 0.3333, 0.6667, 0.0703], ["N", 0.3333, 0.1667, 0.0703], ["N", 0.5, 0.5, 0.0703], ["N", 0.6667, 0.8333, 0.0703], ["N", 0.5, 0.0, 0.0703], ["N", 0.6667, 0.3333, 0.0703], ["N", 0.8333, 0.6667, 0.0703], ["N", 0.8333, 0.1667, 0.0703], ["Ga", 0.0, 0.5, 0.1129], ["Ga", 0.1667, 0.8333, 0.1129], ["Ga", 0.0, 0.0, 0.1129], ["Ga", 0.1667, 0.3333, 0.1129], ["Ga", 0.3333, 0.6667, 0.1129], ["Ga", 0.3333, 0.1667, 0.1129], ["Ga", 0.5, 0.5, 0.1129], ["Ga", 0.6667, 0.8333, 0.1129], ["Ga", 0.5, 0.0, 0.1129], ["Ga", 0.6667, 0.3333, 0.1129], ["Ga", 0.8333, 0.6667, 0.1129], ["Ga", 0.8333, 0.1667, 0.1129], ["N", 0.1667, 0.6667, 0.1268], ["N", 0.3333, 1.0, 0.1268], ["N", 0.1667, 0.1667, 0.1268], ["N", 0.3333, 0.5, 0.1268], ["N", 0.5, 0.8333, 0.1268], ["N", 0.5, 0.3333, 0.1268], ["N", 0.6667, 0.6667, 0.1268], ["N", 0.8333, 1.0, 0.1268], ["N", 0.6667, 0.1667, 0.1268], ["N", 0.8333, 0.5, 0.1268], ["N", 0.0, 0.8333, 0.1268], ["N", 1.0, 0.3333, 0.1268], ["Ga", 0.1667, 0.6667, 0.1693], ["Ga", 0.3333, 1.0, 0.1693], ["Ga", 0.1667, 0.1667, 0.1693], ["Ga", 0.3333, 0.5, 0.1693], ["Ga", 0.5, 0.8333, 0.1693], ["Ga", 0.5, 0.3333, 0.1693], ["Ga", 0.6667, 0.6667, 0.1693], ["Ga", 0.8333, 1.0, 0.1693], ["Ga", 0.6667, 0.1667, 0.1693], ["Ga", 0.8333, 0.5, 0.1693], ["Ga", 0.0, 0.8333, 0.1693], ["Ga", 1.0, 0.3333, 0.1693], ["N", 0.0, 0.5, 0.1832], ["N", 0.1667, 0.8333, 0.1832], ["N", 0.0, 0.0, 0.1832], ["N", 0.1667, 0.3333, 0.1832], ["N", 0.3333, 0.6667, 0.1832], ["N", 0.3333, 0.1667, 0.1832], ["N", 0.5, 0.5, 0.1832], ["N", 0.6667, 0.8333, 0.1832], ["N", 0.5, 0.0, 0.1832], ["N", 0.6667, 0.3333, 0.1832], ["N", 0.8333, 0.6667, 0.1832], ["N", 0.8333, 0.1667, 0.1832], ["Ga", 0.0, 0.5, 0.2258], ["Ga", 0.1667, 0.8333, 0.2258], ["Ga", 0.0, 0.0, 0.2258], ["Ga", 0.1667, 0.3333, 0.2258], ["Ga", 0.3333, 0.6667, 0.2258], ["Ga", 0.3333, 0.1667, 0.2258], ["Ga", 0.5, 0.5, 0.2258], ["Ga", 0.6667, 0.8333, 0.2258], ["Ga", 0.5, 0.0, 0.2258], ["Ga", 0.6667, 0.3333, 0.2258], ["Ga", 0.8333, 0.6667, 0.2258], ["Ga", 0.8333, 0.1667, 0.2258], ["N", 0.1667, 0.6667, 0.2397], ["N", 0.3333, 1.0, 0.2397], ["N", 0.1667, 0.1667, 0.2397], ["N", 0.3333, 0.5, 0.2397], ["N", 0.5, 0.8333, 0.2397], ["N", 0.5, 0.3333, 0.2397], ["N", 0.6667, 0.6667, 0.2397], ["N", 0.8333, 1.0, 0.2397], ["N", 0.6667, 0.1667, 0.2397], ["N", 0.8333, 0.5, 0.2397], ["N", 0.0, 0.8333, 0.2397], ["N", 1.0, 0.3333, 0.2397], ["H", 0.3333, 1.0, 0.2618], ["H", 0.1667, 0.1667, 0.2618], ["H", 0.3333, 0.5, 0.2618], ["H", 0.5, 0.8333, 0.2618], ["H", 0.6667, 0.6667, 0.2618], ["H", 0.6667, 0.1667, 0.2618], ["H", 0.8333, 0.5, 0.2618], ["H", 0.0, 0.8333, 0.2618], ["H", 1.0, 0.3333, 0.2618], ["O", 0.7797, 0.0115, 0.7462], ["O", 0.4264, 0.7077, 0.8601], ["O", 0.0343, 0.9087, 0.7295], ["Tb", 0.5053, 0.138, 0.6855], ["Si", 0.0208, 0.5194, 0.8692], ["Tb", 0.4502, 0.0957, 0.8625], ["O", 0.5857, 0.1183, 0.767], ["O", 0.5821, 0.1502, 0.8227], ["Tb", 0.4166, 0.1758, 0.7553], ["O", 0.6402, 0.3584, 0.652], ["O", 0.5957, 0.0087, 0.873], ["O", 0.4839, 0.5236, 0.8752], ["Si", 0.3079, 0.4414, 0.7367], ["Si", 0.2627, 0.603, 0.7835], ["O", 0.2263, 0.0064, 0.7816], ["O", 0.8411, 0.1304, 0.8452], ["O", 0.0523, 0.521, 0.6509], ["Tb", 0.1843, 0.3112, 0.8806], ["O", 0.9578, 0.5286, 0.9006], ["O", 0.3647, 0.1563, 0.9605], ["O", 0.3586, 0.2646, 0.896], ["O", 0.6288, 0.7743, 0.9003], ["O", 0.6613, 0.5407, 0.6949], ["O", 0.2811, 0.285, 0.7412], ["Si", 0.754, 0.1446, 0.872], ["O", 0.5758, 0.8363, 0.7141], ["O", 0.8871, 0.1734, 0.9616], ["Si", 0.0252, 0.1759, 0.9502], ["Si", 0.8457, 0.006, 0.6592], ["Si", 0.7121, 0.9916, 0.7142], ["O", 0.8097, 0.6377, 0.6475], ["O", 0.8543, 0.4734, 0.7199], ["O", 0.816, 0.2625, 0.7945], ["Tb", 0.7823, 0.3529, 0.92], ["O", 0.1672, 0.3291, 0.9641], ["O", 0.6435, 0.8239, 0.958], ["Si", 0.1087, 0.9844, 0.8569], ["Tb", 0.4545, 0.4734, 0.8191], ["Si", 0.1571, 0.1634, 0.6609], ["O", 0.7217, 0.5846, 0.7483], ["O", 0.6428, 0.2954, 0.9613], ["O", 0.0372, 0.0441, 0.9639], ["Tb", 0.0395, 0.3095, 0.8177], ["Tb", 0.1164, 0.7436, 0.8127], ["Si", 0.1806, 0.6778, 0.6637], ["O", 0.2676, 0.4658, 0.7031], ["O", 0.6681, 0.7361, 0.844], ["O", 0.7707, 0.7807, 0.7858], ["O", 0.8142, 0.66, 0.9594], ["O", 0.444, 0.4946, 0.9596], ["O", 0.2885, 0.1472, 0.6505], ["O", 0.167, 0.8448, 0.9553], ["O", 0.7132, 0.8652, 0.6471], ["Tb", 0.1674, 0.8273, 0.733], ["Tb", 0.471, 0.6402, 0.6888], ["O", 0.5105, 0.0179, 0.9618], ["O", 0.1673, 0.3051, 0.6466], ["Tb", 0.5965, 0.9462, 0.9213], ["O", 0.6766, 0.517, 0.8023], ["O", 0.3674, 0.2688, 0.7959], ["O", 0.214, 0.47, 0.761], ["O", 0.6363, 0.4545, 0.9082], ["Tb", 0.8413, 0.9335, 0.8264], ["Tb", 0.1503, 0.6603, 0.9293], ["O", 0.5932, 0.3175, 0.7255], ["Si", 0.7871, 0.6428, 0.7805], ["Tb", 0.6494, 0.6421, 0.935], ["Tb", 0.5988, 0.7958, 0.765], ["Si", 0.7148, 0.483, 0.7224], ["O", 0.3214, 0.8728, 0.8469], ["O", 0.5406, 0.3467, 0.8533], ["O", 0.3508, 0.0266, 0.7192], ["O", 0.5019, 0.0223, 0.6499], ["O", 0.5193, 0.1439, 0.9148], ["Tb", 0.0564, 0.3565, 0.6855], ["Tb", 0.0335, 0.0928, 0.7377], ["O", 0.0323, 0.0732, 0.8625], ["O", 0.325, 0.672, 0.6522], ["O", 0.2898, 0.6162, 0.9627], ["O", 0.9748, 0.2707, 0.7262], ["Si", 0.6584, 0.1098, 0.7972], ["O", 0.4662, 0.5776, 0.7367], ["O", 0.3715, 0.8276, 0.9052], ["O", 0.1451, 0.5431, 0.809], ["O", 0.1762, 0.65, 0.8761], ["O", 0.249, 0.086, 0.8366], ["O", 0.9828, 0.4903, 0.957], ["O", 0.0014, 0.0228, 0.6475], ["O", 0.2546, 0.7384, 0.7717], ["Si", 0.5047, 0.1541, 0.9491], ["O", 0.2553, 0.481, 0.916], ["O", 0.0725, 0.1246, 0.7977], ["O", 0.943, 0.6687, 0.783], ["O", 0.5295, 0.529, 0.6496], ["O", 0.7419, 0.2879, 0.8708], ["Si", 0.2212, 0.1232, 0.8027], ["O", 0.8375, 0.9964, 0.6939], ["Tb", 0.7373, 0.3854, 0.8277], ["Si", 0.5093, 0.3921, 0.8849], ["Si", 0.5605, 0.6972, 0.87], ["O", 0.0081, 0.8538, 0.8362], ["O", 0.1164, 0.175, 0.6929], ["Si", 0.6665, 0.5155, 0.6604], ["O", 0.9502, 0.5526, 0.842], ["O", 0.0356, 0.3832, 0.8644], ["O", 0.0759, 0.168, 0.9185], ["O", 0.1688, 0.8026, 0.6483], ["O", 0.6681, 0.9685, 0.8003], ["O", 0.1751, 0.9553, 0.8859], ["O", 0.4195, 0.6379, 0.7941], ["Si", 0.3359, 0.7761, 0.8713], ["Si", 0.2945, 0.4816, 0.9489], ["O", 0.8608, 0.1548, 0.6492], ["Tb", 0.1886, 0.04, 0.928], ["Tb", 0.7952, 0.272, 0.7424], ["O", 0.6792, 0.1145, 0.7057], ["O", 0.2439, 0.3619, 0.8353], ["O", 0.7953, 0.1514, 0.9068], ["O", 0.1791, 0.6838, 0.6981]]}, "definitions": "The barrier for holes is the channel's valence edge less the insulator's, and that for electrons is the insulator's conduction edge less the channel's. By our own rule, the glass's valence edge passes over one filled level for every 20 anions, which in oxides usually puts it 0.2 to 0.7 eV under the highest, and with nitrogen can put it further. Its conduction edge passes over up to as many empty levels that are spread over fewer than ten atoms.", "run_times": ["r²SCAN and HSE06 on the channel's crystal in our DFT code (4 atoms): 11 s on 16 vCPUs (Intel Xeon).", "melt, quench and vibrations of the glass with PET-MAD, 6 runs (110 atoms): 1,655 to 3,302 s each on 4 vCPUs (AMD EPYC).", "r²SCAN relaxation of the glass in our DFT code, 6 runs (110 atoms): 213 to 869 s each on 16 vCPUs (AMD EPYC, Intel Xeon).", "levels of the glass in our DFT code, once with HSE06 and twice with dielectric-dependent PBE0, 6 runs (110 atoms): 219 to 631 s each on 16 vCPUs (AMD EPYC, Intel Xeon).", "melt and quench of the insulator on the channel with PET-MAD, 10 runs (287 atoms): 1,121 to 1,557 s each on 16 vCPUs (AMD EPYC, Intel Xeon).", "r²SCAN relaxation of the stack in our DFT code, 10 runs (377 atoms): 394 to 1,197 s each on 16 vCPUs (Intel Xeon)."]}